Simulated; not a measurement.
{"fragment": "HfCpCl3", "formula": "HfC5H5Cl3", "abbreviations": {"Cp": "cyclopentadienyl, C5H5"}, "face": "HfSi(210)", "about": "Part of a network of reactions for the thermal atomic layer deposition of HfSi on itself. The slab was cut from the crystal at rev-vdW-DF2's lattice (a = 6.878, b = 3.778, c = 5.234 Å), and is 6.0 Å thick, with its lowest 42% of atoms held and Si outermost. In rev-vdW-DF2 it had the lowest surface energy of 39 endings of 9 low-index faces that aren't polar, each in its smallest cell, at chemical potentials midway between those of the film's equilibria with its two neighbouring solids. In rev-vdW-DF2's tests of this slab with Cl, CO and an adatom, a finer k-mesh than the energies' moved an energy of adsorption by up to 0.004 eV (0.2%), a wider cell (where the site was the same) by 0.009 eV (0.5%), and more held layers by 0.07 eV (4.1%), where the percentages are of those energies' mean size.", "method": "Plane-wave PAW DFT. rev-vdW-DF2 made the structures and vibrations, from starts that learned potentials proposed, and r²SCAN+rVV10, optB88-vdW and RPBE are single points on those structures. optB88-vdW is close kin to rev-vdW-DF2, so their agreement shows little, and RPBE has no dispersion, so it binds large fragments too weakly. A star marks what is adsorbed. Each fragment is alone in its cell on a clean face, where a film that grows is crowded and rough. Energies are electronic, with no zero-point energy unless they say so. The slab is Hf24Si24, with its lowest 20 atoms held, in a cell of 1.07 nm² by 25 Å, with a dipole correction. Its k-mesh is 2×2 shifted for structures and 3×3 for energies, which are extrapolated from a Gaussian smearing of 0.2 eV. Each energy had a search for lower electronic states. rev-vdW-DF2's also tested for a magnet, and the other methods have spin only where it found one. Free molecules and solids were relaxed in rev-vdW-DF2 too, in cells and meshes of their own, and each method has one cutoff for them and the slab. Atoms count as bonded within 1.22 times the sum of their covalent radii plus 0.1 Å, and hollows of different stacking aren't told apart. Wavenumbers are with the slab held still, so by the reduced mass the stretch of a bond to one of its atoms is too low, by up to about half where that atom is much the lighter.", "search": "The learned potential PET-MAD relaxed 112 starts, which were made by bringing the free molecule down onto the face, and as that could put its centre on the slab, 72 more that were docked. It then tried 96 changes to the lowest. Another learned potential relaxed 144 more starts. DFT relaxed 5 of the proposed structures.", "known_errors": ["Against 9 binding energies of H, O and small molecules on Ru, Rh and Ir, derived from measurements, the mean absolute error was 0.33 eV (29% of the mean size) in rev-vdW-DF2, 0.49 (43%) in r²SCAN+rVV10, 0.33 (29%) in optB88-vdW and 0.29 (25%) in RPBE. In rev-vdW-DF2, all of them were too strong. RPBE's error is mostly that of NH₃ and two alkanes, which it binds too weakly or not at all. In rev-vdW-DF2, 7 differences between them of over 0.2 eV (0.61 on average) were 25% off, and 100% had the right sign. So rev-vdW-DF2 missed our pass mark (0.2 eV and 25%, with differences under 50% off and 85% right in sign). Trends between faces are barely tested. No measured case had a halogen, a precursor or a large ligand, or was on Mo or a compound.", "In all 26 whole reactions that were checked against tabulated enthalpies (of metal halides, carbonyls and RuO₄), all four methods put the way from the gaseous precursor to the film too far uphill, by a mean 1.6 to 1.9 eV a molecule (47% to 57% of the mean size). Their spread doesn't show this error, and how it's shared among the steps is unknown.", "A random 75 early fragments were searched again, about three times as hard and from another seed. In rev-vdW-DF2 that found a state over 0.1 eV lower (3% of a mean formation energy) in 6 of them, by at most 0.8 eV. The larger ones among them had had about 50 to 65 starts on PET-MAD, where later ones have 112."], "first_starts_that_became_something_else_on_PET-MAD": {"HfCpCl2* + Cl*": 7}, "adsorption_energy_eV": {"reaction": "HfCpCl3(g) → HfCpCl3*", "rev-vdW-DF2": -2.38, "r²SCAN+rVV10": -2.48, "optB88-vdW": -2.4, "RPBE": -0.47, "range": "2.01 eV, 104% of their mean size (0.10 eV without RPBE)", "signs": "agree"}, "formation_energy_eV": {"reaction": "Hf(solid) + 5 CH4(g) + 3 HCl(g) → HfCpCl3* + 9 H2(g)", "rev-vdW-DF2": -1.95, "r²SCAN+rVV10": -1.68, "optB88-vdW": -2.23, "RPBE": 0.79, "range": "3.02 eV, 182% of their mean size (0.55 eV without RPBE)", "signs": "differ, but only by RPBE's"}, "desorption": {"about": "Whole, by detailed balance with an ideal gas, assuming that every collision sticks with no barrier, on 15 sites a nm². It may react sooner. The adsorbate's atoms vibrate harmonically on a rigid slab, with imaginary modes and those under 50 cm⁻¹ raised to that, which understates the entropy of what is loosely bound.", "°C": [200, 300, 400], "rev-vdW-DF2_zero_point_change_on_adsorbing_eV": 0.03, "free_energy_of_adsorption_at_10_Pa_eV": {"rev-vdW-DF2": [-0.85, -0.55, -0.25], "r²SCAN+rVV10": [-0.96, -0.65, -0.35], "optB88-vdW": [-0.88, -0.57, -0.27]}, "log10_rate_constant_per_s": {"rev-vdW-DF2": [-5.5, -1.2, 1.7], "r²SCAN+rVV10": [-6.5, -2.1, 0.9], "optB88-vdW": [-5.7, -1.4, 1.5], "range": [1.0, 0.9, 0.8]}, "unbound_at_this_structure_or_too_weakly_bound_for_a_rate_in": ["RPBE"]}, "in_rev-vdW-DF2": {"bonded": "Hf to 3 Hf and 2 Si; Cl to 1 Hf (×3)", "bonds_to_the_slab_Å": {"Hf1–Si(s)": [2.77, 2.89], "Hf1–Hf(s)": [3.45, 3.58, 3.78], "Cl12–Hf(s)": [2.72], "Cl13–Hf(s)": [2.46], "Cl14–Hf(s)": [2.49]}, "own_bonds_Å": {"Hf1–C2": 2.58, "Hf1–C4": 2.52, "C2–C4": 1.42, "Hf1–C6": 2.5, "C4–C6": 1.43, "Hf1–C8": 2.5, "C6–C8": 1.41, "Hf1–C10": 2.54, "C2–C10": 1.41, "C8–C10": 1.43, "Hf1–Cl12": 2.57, "Hf1–Cl13": 2.68, "Hf1–Cl14": 2.64}, "bader_charge_e": -0.58, "bader_charges_e": {"Hf1": 1.87, "C2": -0.14, "C4": -0.15, "C6": -0.14, "C8": -0.15, "C10": -0.14, "Cl12": -0.69, "Cl13": -0.67, "Cl14": -0.66}, "work_function_eV": {"clean": 4.4, "with_it": 4.2}, "d_band_centre_of_the_bonded_atoms_when_clean_eV": 1.4, "largest_move_of_a_slab_atom_Å": 0.19, "wavenumbers_cm-1": "45 50 68 84 86 110 123 129 166 171 190 207 239 251 263 269 280 288 593 598 794 803 808 831 833 888 894 1001 1018 1058 1059 1126 1249 1360 1364 1424 1437 3126 3139 3148 3153 3161", "poses_and_their_eV_above_it_on_the_structures_mesh": [["Hf to 3 Hf and 2 Si; Cl to 1 Hf (×3)", 0.0], ["Hf to 3 Hf and 1 Si; Cl to 1 Hf (×3)", 0.02], ["Hf to 3 Hf and 2 Si; Cl to 1 Hf (×2); Cl to 2 Hf", 0.22], ["Hf to 4 Hf and 2 Si; Cl to 1 Hf (×3)", 0.25]], "structure_Å": "Hf1 0.00 0.00 1.91; C2 -2.04 -1.18 2.97; H3 -2.80 -1.63 2.35; C4 -2.01 0.17 3.42; H5 -2.75 0.93 3.20; C6 -0.85 0.33 4.23; H7 -0.55 1.24 4.74; C8 -0.14 -0.89 4.24; H9 0.79 -1.09 4.75; C10 -0.88 -1.83 3.44; H11 -0.60 -2.86 3.24; Cl12 2.32 1.09 2.02; Cl13 1.79 -1.99 2.13; Cl14 -0.49 2.58 2.17; Si(s) 0.12 -0.12 -0.85; Hf(s) 2.49 1.16 -0.69; Hf(s) -0.54 2.58 -0.31; Hf(s) 1.85 -2.10 -0.33; Si(s) -2.16 0.32 0.01"}, "run_times": ["a search for a fragment's poses with the learned potential PET-MAD (62 atoms): 663 s on 16 vCPUs (Intel Xeon).", "relaxations with a learned potential, and not DFT (62 atoms): 36 s on one shared H100.", "rev-vdW-DF2 relaxation of a slab, 6 runs (48 to 62 atoms): 69 to 352 s each on 16 vCPUs (AMD EPYC, Intel Xeon).", "rev-vdW-DF2 single point on a slab, with a search for lower electronic states, 4 runs (48 to 62 atoms): 46 to 1,147 s each on 16 vCPUs (AMD EPYC, Intel Xeon).", "r²SCAN+rVV10 single point on a slab, with a search for lower electronic states, 2 runs (48 to 62 atoms): 94 to 158 s each on 16 vCPUs (AMD EPYC, Intel Xeon).", "optB88-vdW single point on a slab, with a search for lower electronic states, 2 runs (48 to 62 atoms): 55 to 206 s each on 16 vCPUs (Intel Xeon).", "RPBE single point on a slab, with a search for lower electronic states, 2 runs (48 to 62 atoms): 33 to 52 s each on 16 vCPUs (AMD EPYC).", "rev-vdW-DF2 force constants of an adsorbate by finite differences in the DFT code, 3 runs (62 atoms): 542 to 854 s each on 16 vCPUs (AMD EPYC, Intel Xeon)."]}